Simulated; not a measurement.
{"formula": "In8As7P", "space_group": "F-43m", "property": "vacancy", "of": {"defect": "As vacancy", "site": ["As", "4a", 0, 0, 0], "charge": 0}, "method": {"name": "r²SCAN+rVV10 supercell, relaxed in a fixed cell", "program": "dft", "known_error": "In 25 pure metals the vacancy's energy was 0.3 eV from the measured one on average and up to 1.1 eV off, and five vacancies other than O's in compounds with a gap were 0.2 to 1.1 eV too low; no alloy or metallic compound was checked, and of magnetic compounds only two oxides, whose O vacancies were 0.3 and 0.9 eV too high."}, "notes": ["It is in a supercell of 64 atoms that repeats every 12.1 Å.", "In the compound the chemical potential of As is at most its element's, and wherever it is lower, the vacancy costs less by as much.", "This functional tends to spread electrons that may really be localised, with a distortion and a deep level, and no starting structure was made to localise one.", "Only the neutral defect was calculated, though in a crystal with a gap a charged one may cost less.", "An element's sites are numbered in the order in which the structure lists them."], "caution": "Some of these results are doubtful; see the notes after them.", "structure": {"cell": {"a": 12.114}, "sites": [["In", "16e", 0.1251, 0.1251, 0.1251], ["In", "16e", 0.6228, 0.6228, 0.6228], ["As", "4a", 0, 0, 0], ["As", "24g", 0.5004, 0.25, 0.25], ["P", "4b", 0.5, 0.5, 0.5]], "relaxed_in": "r²SCAN+rVV10", "starting_structure": "an ordered model of a disordered alloy, made by putting other elements into a structure from the Materials Project or the Crystallography Open Database and relaxing it with the learned potential PET-OMat"}, "values": {"formation_energy_with_its_atom_put_in_its_element_eV": 2.65, "the_same_with_no_atom_moved_eV": 2.71, "element_as": "grey As (space group R-3m)", "change_of_net_moment_muB": 0.9}, "ground_state": {"method": "r²SCAN+rVV10", "program": "dft", "energy_above_hull_meV_per_atom": 2, "magnetic_order": "none"}, "notes_on_the_results": {"notes": ["Of the sites that DFT relaxed, the cheapest is As1. In the unrelaxed cell, electrons or holes crowd the bands, for which our own rough estimate has taken 0.59 eV off. Without such corrections, relaxing gains 0.36 eV.", "Relaxing moves the nearest atoms: 4 In by 0.31 Å inwards on average.", "The crystal's gap in r²SCAN+rVV10 is 0.23 eV, and the vacancy leaves 1.0 electrons in the conduction band or near it. Electrons or holes crowd the band of so small a cell, and an estimate of that, 0.36 eV, has been taken off the energy. Even so, the vacancy's energy can lie 0.5 eV from a lone one's.", "A learned potential (PET-OMat) gave DFT its first guesses, and found no other low minimum by pushing the atoms around this vacancy. From the undistorted crystal, DFT reached the same energy. Also relaxed: As2, 0.10 eV higher (its largest move is In's 0.44 Å and its highest filled level lies about 0.5 eV above the valence band).", "The remaining notes are on the crystal's structure and ground state.", "In r²SCAN+rVV10, a gap as narrow as this crystal's is often half the real one, or less."]}, "run_times": {"this_property": ["The learned potential PET-OMat, relaxations of a supercell with a vacancy (63 atoms, 2 defect positions): 30 s on 16 vCPUs (Intel Xeon).", "r²SCAN+rVV10 relaxation in a fixed cell, 7 runs (2×2×2 k-mesh): from 34 s (63 atoms, 4 steps) to 89 s (63 atoms, 8 steps) on 16 vCPUs (AMD EPYC), summing to 6.0 min.", "r²SCAN+rVV10 single point, 12 runs (63 atoms): from 36 s (2×2×2 k-mesh) to 1.8 min (2×2×2 k-mesh, spin-polarised) on 16 vCPUs (AMD EPYC), summing to 14 min.", "r²SCAN+rVV10 single point, 2 runs (16 atoms): 19 s (32 k-points) and 28 s (108 k-points) on 4 vCPUs (AMD EPYC).", "Together these used 5.7 vCPU-hours.", "Its runs, timed or not, include those on the perfect crystal, but not any shared ones behind its element's energy."]}}